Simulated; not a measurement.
{"formula": "MnCo3Si4", "space_group": "R3", "property": "band gap", "method": {"name": "HSE06, without phonons or spin–orbit coupling", "program": "dft", "known_error": "In our tests HSE06 and r²SCAN disagreed on which magnets are half-metals, as on Co₂MnSi and Co₂FeSi, and we have no test of one spin's gap against measurement."}, "notes": ["HSE06 exaggerates a metal's splitting of the spins, and can make a half-metal of one that really has no such gap, or no moments.", "The remaining notes are on the crystal's structure and ground state.", "r²SCAN puts the magnetic metals Cr, Fe and Co too low in energy beside many of their compounds, so one that has been made can seem unstable, most of all where that element is among its competing phases.", "r²SCAN can give a metal moments that are too large, or that the real one lacks, and can choose the wrong order."], "caution": "Some of these results are doubtful; see the notes after them.", "values": {"band_gap_eV": 0.0, "gap_of_one_spin_eV": 1.91, "sizes_of_the_largest_moments_within_atomic_spheres_μB": {"Co": 1.09, "Mn": 0.78}}, "structure": {"cell": {"a": 6.261, "c": 7.632}, "sites": [["Mn", "3a", 0, 0, 0], ["Co", "9b", 0.0193, 0.7644, 0.4811], ["Si", "3a", 0, 0, 0.7048], ["Si", "9b", 0.1087, 0.3958, 0.9099]], "relaxed_in": "r²SCAN", "starting_structure": "a calculated one from the Open Quantum Materials Database"}, "ground_state": {"method": "r²SCAN", "program": "dft", "energy_above_hull_meV_per_atom": 32, "band_gap_eV": 0.0, "magnetic_order": "ferromagnetic"}, "notes_on_the_results": {"notes": ["The valence and conduction bands overlap, by at least 0.24 eV.", "It is a half-metal in HSE06: the minority spin has a gap of 1.91 eV, with the Fermi level about 0.8 eV above the gap's lower edge.", "The moments change markedly in HSE06: one on Mn is 0.78 μB and has turned over, against 0.49 μB in r²SCAN.", "In r²SCAN it is a half-metal too."]}, "run_times": {"this_property": ["HSE06 single point with band energies (8 atoms, 6×6×6 k-mesh, bands at 5 k-points, spin-polarised): 3.9 min on 16 vCPUs (AMD EPYC).", "HSE06 single point, with its SCF unconverged, 2 runs (8 atoms, 6×6×6 k-mesh, spin-polarised): 48 to 87 s each on 16 vCPUs (AMD EPYC).", "Together these used 99 vCPU-minutes."]}}